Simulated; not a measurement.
{"formula": "FeV2Te4", "space_group": "C2/m", "property": "band gap", "method": {"name": "HSE06, without phonons or spin–orbit coupling", "program": "dft", "known_error": "In our tests HSE06 left no gap in two magnets that are measured to have one of about 1 eV or more."}, "notes": ["The calculation keeps the crystal's symmetry, so it could miss a gap that needs orbitals or charges to order, or atoms to pair.", "The remaining notes are on the crystal's structure and ground state.", "r²SCAN can give a metal moments that are too large, or that the real one lacks, and can choose the wrong order.", "r²SCAN puts the magnetic metals Cr, Fe and Co too low in energy beside many of their compounds, so this crystal's energy above the hull may be too high."], "caution": "The crystal's structure or ground state is in some doubt; see the notes after the results.", "values": {"band_gap_eV": 0.0}, "structure": {"cell": {"a": 14.235, "b": 3.995, "c": 6.814, "beta": 119.05}, "sites": [["Fe", "2a", 0, 0, 0], ["V", "4i", 0.2506, 0, 0.2081], ["Te", "4i", 0.1124, 0, 0.7698], ["Te", "4i", 0.3638, 0, 0.7017]], "relaxed_in": "r²SCAN", "starting_structure": "a calculated one from the Alexandria database"}, "ground_state": {"method": "r²SCAN", "program": "dft", "energy_above_hull_meV_per_atom": 68, "band_gap_eV": 0.0, "band_gap_with_spin_orbit_eV": 0.0, "magnetic_order": "ferromagnetic", "kind_of_order_is_decided_in_this_method": false}, "notes_on_the_results": {"notes": ["It isn't counted as a half-metal in HSE06: the minority spin has a gap of 0.56 eV, but the Fermi level lies at or beyond its lower edge.", "The remaining notes are on the crystal's structure and ground state.", "The magnetic order is undecided, since the lowest states are too close to rank with confidence."]}, "run_times": {"this_property": ["HSE06 single point with band energies, 2 runs (7 atoms, 108 k-points, bands at 10 k-points, spin-polarised): 80 s to 1.7 min each on 16 vCPUs (AMD EPYC).", "PBEsol+U single point, 6 runs (7 atoms, 16 k-points, spin-polarised): 7 to 9 s each on 4 vCPUs, summing to 46 s.", "PBEsol+U search for the lowest filling of the orbitals (7 atoms, 16 k-points, spin-polarised, light settings): 37 s on 4 vCPUs (Intel Xeon).", "Together these used 54 vCPU-minutes."]}}